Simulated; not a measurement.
{"formula": "PdPt12Cu3", "space_group": "P4/mmm", "property": "electric field gradients and quadrupole couplings", "method": {"name": "r²SCAN", "program": "dft", "known_error": "In our tests on 74 crystals, 83 quadrupole couplings of various elements lay typically 10% from the measured ones, and within 25% four times in five, though small ones can be far off."}, "notes": ["Spin–orbit coupling is left out, which can move the gradients at and beside Pt. In our tests it moved some heavy elements' by next to nothing, and Bi's in Bi₂Se₃ by over half."], "caution": "Some of these results are doubtful; see the notes after them.", "structure": {"cell": {"a": 3.878, "c": 15.535}, "sites": [["Pd", "1a", 0, 0, 0], ["Pt", "1c", 0.5, 0.5, 0], ["Pt", "1d", 0.5, 0.5, 0.5], ["Pt", "2h", 0.5, 0.5, 0.2528], ["Pt", "4i", 0, 0.5, 0.1298], ["Pt", "4i", 0, 0.5, 0.3761], ["Cu", "1b", 0, 0, 0.5], ["Cu", "2g", 0, 0, 0.2528]], "relaxed_in": "r²SCAN", "starting_structure": "a calculated one from the Alexandria database"}, "values": {"sites": null}, "ground_state": {"method": "r²SCAN", "program": "dft", "energy_above_hull_meV_per_atom": 0, "magnetic_order": "none"}, "notes_on_the_results": {"notes": ["The gradients are for atoms at rest. Vzz is the tensor's principal value of largest size, in 10²¹ V/m², and η its asymmetry. A site's number counts its element's sites in the structure's order. None is given as a value, since a gradient at Pt didn't settle.", "The gradient at Pt1 didn't settle, since its Vzz of about +0.49 changes by 0.13 on a coarser mesh of k-points.", "At Pt2, Vzz = −5.87 along c and η = 0. A coarser mesh of k-points changes it by 9%.", "At Pt3, Vzz = −3.50 along c and η = 0. A coarser mesh of k-points changes it by 8%.", "At Pt4, Vzz = −1.22 at right angles to c and η = 0.58. A coarser mesh of k-points changes it by 10%.", "At Pt5, Vzz = −5.14 at right angles to c and η = 0.06. A coarser mesh of k-points changes it by 9%.", "By Löwdin's projections, Pt2's d orbitals hold 9.00 electrons, and dxy + dx²−y² − (dxz + dyz)/2 − dz² is +0.10, with z along the axis of Vzz; Pt3's d orbitals hold 8.97 electrons, and dxy + dx²−y² − (dxz + dyz)/2 − dz² is +0.11, with z along the axis of Vzz; Pt5's d orbitals hold 9.00 electrons, and dxy + dx²−y² − (dxz + dyz)/2 − dz² is +0.11, with z along the axis of Vzz. These counts move charge from anions to cations, so they compare only between sites with like neighbours, and to about 0.03 electron. A positive imbalance makes Vzz more positive, but uneven p orbitals, which aren't counted, often outweigh it.", "Vzz at other sites: Pd −2.94, Cu1 −0.20, Cu2 +0.29. Vzz at Cu2 is unsure, since it changes much with the k-points.", "At another element's site that isn't called unsure, a coarser mesh of k-points may change the gradient by up to a quarter, or by 0.04 × 10²¹ V/m² where it is small."]}, "run_times": {"this_property": ["r²SCAN single point with electric field gradients (16 atoms, 768 k-points, 800 eV cutoff): 62 s on 16 vCPUs (Intel Xeon).", "r²SCAN single point with electric field gradients (16 atoms, 392 k-points, 800 eV cutoff): 2.4 min on 4 vCPUs (Intel Xeon).", "r²SCAN single point (16 atoms, 864 k-points): 66 s on 16 vCPUs (Intel Xeon).", "Together these used 44 vCPU-minutes."]}}